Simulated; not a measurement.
{"formula": "WCrAl", "space_group": "P3m1", "property": "magnetic ordering temperature, exchange couplings and magnons", "method": {"name": "r²SCAN linear response, with a classical Monte Carlo", "program": "The DFT code and UppASD 6.0.2"}, "notes": ["The spins are turned slightly, with all the electrons free to relax, and the energy is mapped on E = −Σ J e·e over pairs of unit vectors, so a positive J favours parallel spins.", "The Curie–Weiss temperature is much rougher than an ordering temperature, and can have the wrong sign where couplings compete.", "A coupling's neighbours are the number of such pairs that an atom of its first site has, on average.", "The values leave out spin–orbit coupling.", "The remaining notes are on the crystal's structure and ground state.", "r²SCAN puts the magnetic metals Cr, Fe and Co too low in energy beside many of their compounds, so one that has been made can seem unstable, most of all where that element is among its competing phases.", "r²SCAN can give a metal moments that are too large, or that the real one lacks, and can choose the wrong order."], "caution": "Some of these results are doubtful; see the notes after them.", "structure": {"cell": {"a": 4.304, "c": 2.677}, "sites": [["W", "1a", 0, 0, 0], ["Cr", "1b", "1/3", "2/3", 0.2559], ["Al", "1c", "2/3", "1/3", 0.5881]], "relaxed_in": "r²SCAN", "starting_structure": "a calculated one from the Alexandria database"}, "values": {"neel_temperature_K": 1880, "mean_field_temperature_K": 2320, "curie_weiss_temperature_K": -379, "model_keeps_the_order": true, "magnon_bandwidth_meV": 927, "fastest_magnon_speed_km_per_s": 250, "mean_spins_with_what_they_induce_μB": {"Cr": 1.46}, "chief_couplings": [{"pair": "Cr–Cr", "distance_Å": 2.68, "neighbours": 2, "spins": "opposed", "J_meV": -127.1}, {"pair": "Cr–Cr", "distance_Å": 4.3, "neighbours": 6, "spins": "parallel", "J_meV": 31.5}, {"pair": "Cr–Cr", "distance_Å": 5.07, "neighbours": 12, "spins": "opposed", "J_meV": -5.4}, {"pair": "Cr–Cr", "distance_Å": 6.87, "neighbours": 12, "spins": "parallel", "J_meV": 1.2}, {"pair": "Cr–Cr", "distance_Å": 7.46, "neighbours": 6, "spins": "parallel", "J_meV": 6.0}, {"pair": "Cr–Cr", "distance_Å": 7.92, "neighbours": 6, "spins": "opposed", "J_meV": -3.1}, {"pair": "Cr–Cr", "distance_Å": 7.92, "neighbours": 6, "spins": "opposed", "J_meV": 0.3}]}, "ground_state": {"method": "r²SCAN", "program": "dft", "energy_above_hull_meV_per_atom": 136, "magnetic_order": "antiferromagnetic"}, "notes_on_the_results": {"notes": ["The state that began with all its spins parallel has lost its moments, and lies 166 meV per spin above this order in r²SCAN, which is far less than parallel spins do in the model. So its spins don't follow the model, and none of these values can be relied on.", "In this calculation it is a metal. The moment on W (0.63 μB) counts as induced, and not as a spin. Induced moments are by Hirshfeld's partitioning.", "All of one atom's couplings add up to: Cr +599 meV. In such a sum each counts as positive where it favours this order. The model fades them out between 12 and 24 Å, and each sum is of the faded ones, though the chief couplings are given whole. In the model, parallel spins lie 349 meV per spin above this order, with the structure held.", "In the model this order is stable against every small turn, so no spiral, canting or other order lies lower.", "The magnons are from linear spin-wave theory without anisotropy. The higher magnons would be broadened by the electrons' spin flips.", "The response is on a k-mesh of 1,152 points, with a smearing of 0.1 eV.", "A metal's distant couplings converge slowly. In our test on 142 metals of up to 16 atoms, by the force theorem, a k-mesh 1.5 times as fine, with the couplings faded out by 36 Å, changed the mean-field temperature by a median 1%. It changed those stiffnesses and magnon speeds that we would give as values by a median 3%, and one in ten by over 14%, and it reversed the order's stability against small turns in 9 of the metals."]}, "run_times": {"this_property": ["r²SCAN single point (6 atoms, 240 k-points, spin-polarised, light settings): 5 s on 4 vCPUs (Intel Xeon).", "r²SCAN single point with exchange couplings (6 atoms, 1,152 k-points, spin-polarised): 7.8 min on 4 vCPUs (Intel Xeon).", "UppASD, classical Heisenberg Monte Carlo temperature scan with the model's ground state and spin waves (2 spins and 1,336 couplings per cell, supercells of some thousands of spins): 4.4 min on 4 vCPUs (AMD EPYC).", "Together these used 49 vCPU-minutes."]}}